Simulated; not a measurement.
{"formula": "RbMgScF6", "space_group": "Imma", "property": "effective masses", "method": {"name": "r²SCAN without spin–orbit coupling or phonons, as the bare bands' conductivity masses, averaged over each edge's carriers at 300 K", "program": "The DFT code and BoltzTraP2 26.3.1", "known_error": "We have no test on bands as narrow as its holes', whose masses depend strongly on the functional, and whose real carriers often hop as small polarons, while in our tests the electrons' masses of 12 semiconductors were 8% off HSE06's."}, "notes": ["A carrier's mass is the harmonic mean over directions.", "The distance to the next band is the least at one k-point, among the states within 0.1 eV of the edge.", "A density-of-states mass gives the effective density of states at 300 K, and can lie under the conductivity mass where a band isn't parabolic.", "Coordinates of k are in the reciprocal axes of the conventional cell.", "The remaining notes are on the crystal's structure and ground state.", "The gap of a halide in r²SCAN is typically 25 to 35% too narrow, by our tests."], "values": {"electron_mass_mₑ": 2.8, "electron_masses_by_direction_mₑ": {"along b": 1.8, "along a": 3.3, "along c": 4.1}, "electron_density_of_states_mass_mₑ": 2.1, "effective_density_of_conduction_states_at_300_K_per_cm3": 7.5e+19, "conduction_bottom_at": "Γ", "distance_to_the_next_conduction_band_eV": 0.02, "hole_mass_mₑ": 17, "hole_masses_by_direction_mₑ": {"along c": 14, "along a": 15, "along b": 26}, "hole_density_of_states_mass_mₑ": 11, "effective_density_of_valence_states_at_300_K_per_cm3": 9.1e+20, "valence_top_at": "zone-boundary point k = (0, 0, 1)", "distance_to_the_next_valence_band_eV": 0.0}, "structure": {"cell": {"a": 7.288, "b": 7.575, "c": 10.54}, "sites": [["Rb", "4e", 0, 0.25, 0.5766], ["Mg", "4c", 0.25, 0.25, 0.25], ["Sc", "4a", 0, 0, 0], ["F", "4e", 0, 0.25, 0.3085], ["F", "4e", 0, 0.25, 0.9272], ["F", "16j", 0.2012, 0.0633, 0.1203]], "relaxed_in": "r²SCAN", "starting_structure": "a calculated one from the Alexandria database"}, "ground_state": {"method": "r²SCAN", "program": "dft", "energy_above_hull_meV_per_atom": 21, "magnetic_order": "none"}, "run_times": {"this_property": ["r²SCAN single point with band energies, 5 runs (18 atoms, 45 k-points): from 5 s (bands at 38 k-points) to 25 s (bands at 219 k-points) on 16 vCPUs, summing to 73 s.", "BoltzTraP2, band interpolation and Boltzmann transport (18 atoms, 11 bands, 264 irreducible k-points): 7 s on 4 vCPUs (Intel Xeon).", "Together these used 20 vCPU-minutes."]}}